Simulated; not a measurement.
{"formula": "ZrRhBi", "space_group": "F-43m", "property": "electronic permittivity and Born charges", "method": {"name": "HSE06 perturbation theory, with the ions held, on the structure from r²SCAN", "program": "dft", "known_error": "In our tests of HSE06 on 19 crystals without moments, the electronic permittivity was typically 2% from the measured one, and at worst 35% too low."}, "notes": ["The indices and the reflectance, at normal incidence, hold well below the gap and above the vibrations, and the polarisability is by Clausius and Mossotti's relation.", "The structure's stability wasn't tested in HSE06.", "The values leave out spin–orbit coupling."], "caution": "Some of these results are doubtful; see the notes after them.", "values": {"electronic_permittivity": 16.1, "refractive_index": 4.02, "principal_refractive_indices": [4.017, 4.017, 4.017], "birefringence": 0.0, "reflectance_below_the_gap": 0.362, "electronic_polarisability_Å3_per_formula_unit": 13.1, "electronic_permittivity_tensor": [[16.1, 0, 0], [0, 16.1, 0], [0, 0, 16.1]], "born_charges_e": [{"site": "Zr", "mean": 3.17}, {"site": "Rh", "mean": -4.69}, {"site": "Bi", "mean": 1.53}]}, "structure": {"cell": {"a": 6.406}, "sites": [["Zr", "4a", 0, 0, 0], ["Rh", "4c", 0.25, 0.25, 0.25], ["Bi", "4b", 0.5, 0.5, 0.5]], "relaxed_in": "r²SCAN", "starting_structure": "a calculated one, made by putting other elements into a structure from the Materials Project or the Crystallography Open Database and relaxing it with the learned potential PET-OMat"}, "ground_state": {"method": "r²SCAN", "program": "dft", "energy_above_hull_meV_per_atom": 0, "magnetic_order": "none"}, "notes_on_the_results": {"notes": ["Where the gap without exact exchange is narrow or closed, as it is here, HSE06's electronic permittivity can be far off. In our test on PbS, as HSE06 relaxed it, it was 24% too low.", "The remaining notes are on the crystal's structure and ground state.", "Spin–orbit coupling narrows the gap in r²SCAN little, if at all. In our tests on such compounds of Pb, Bi or Po, that gap was typically 20 to 30% narrower than HSE06's, which may itself be too wide."]}, "run_times": {"this_property": ["HSE06 single point (3 atoms, 5×5×5 k-mesh): 6 s on 16 vCPUs (AMD EPYC).", "HSE06 DFPT permittivity and Born charges with their ground state (3 atoms, 5×5×5 k-mesh, further k-points of its own for the field's response): 26 s on 16 vCPUs (AMD EPYC).", "Together these used 8.5 vCPU-minutes."]}}